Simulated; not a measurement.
{"film": "amorphous In–Ga–Zn oxide (In:Ga:Zn = 1:1:2)", "defect": "one added H", "method": "Plane-wave PAW DFT in VASP 6.6.1, with the potentials In_d, Ga_d_GW, Zn, O and H, at 450 eV, in a periodic amorphous cell of about 72 metal atoms, made self-consistent at the one k-point (¼, ¼, ¼). Each run begins with a rough one in PBEsol, which in a charged cell gives a BRMIX warning, as it starts from neutral atoms. Every run is a single point at a structure that r²SCAN relaxed in our DFT code, in a cell that a learned potential had quenched. A defect's structure is a minimum from a search about one site. It needn't be the lowest there, nor its charge the stable one. The cell has one defect for about 100 O, and a uniform background cancels any charge. Its O are matched to the perfect film's by the least movement, which also names any vacant site, and a distance from the defect is from the nearest of that site and its H. r²SCAN and LAK are meta-GGAs, and HSE06 is a screened hybrid. A quadrupole coupling, as NMR sees it, is C_Q = eQV_zz/h, where V_zz is the largest principal value in size of the electric field gradient at the nucleus, with the atoms at rest and no spin. η is that tensor's asymmetry, from 0 to 1, and near 1 the sign of C_Q means little. Q is 2.85783 for ²H, −25.58 for ¹⁷O, 772 for ¹¹⁵In, 107 for ⁷¹Ga and 122 for ⁶⁷Zn, in mb (Pyykkö, Mol. Phys. 116, 1328, 2018), the last good to 8%. The cores are frozen, so their polarisation is left out. The atoms described are any H, any hydroxyl's O, the nearest metal to any H on metal and, where electrons are trapped, the nearby metal or pair of metals whose spheres gain most s electrons in r²SCAN. Beside an H, those must also match the metals that hold the electrons in our DFT code. If that leaves no O or no metal, the most changed one is added, which is that within 4 Å whose 1s level the defect moves most, up or down. In, Ga and Zn count as bonded to O within 2.65, 2.35 and 2.5 Å, and to H within 2.45, 2.2 and 2.25, and H to O within 1.3.", "film's_making": "The film is modelled by 8 cubic, periodic and stoichiometric cells of 162 atoms, with no surface and no hydrogen of their own. A learned potential cooled each from a melt, at 30 K/ps from 1,900 to 700 K, at no pressure. Most compositions were cooled more slowly, but those like this one then tend to crystallise. r²SCAN relaxed the cells to zero pressure, though a cube keeps a shear stress of about 1 GPa, and aged them: it put a vacancy (neutral, and +2) or a proton at each O, or a hydride beside each metal atom, relaxed, undid that and relaxed again, and kept any form that was over 0.04 eV lower with no O–O or metal–metal bond. A wider search can still find lower ones. A sputtered or ALD film isn't made so, and its structure may differ.", "known_errors": "Against PySCF's r²SCAN with all electrons in 11 small molecules, the gradients at In, Ga and Zn were on average 10 to 12% too small with the usual potentials, and 2 to 4% with semicore ones, which free the next s and p shells. With either they were about 4% too small at O, and 3% too large at H. In four cells of amorphous InGaZnO₄, semicore potentials raised In's by 10%, Ga's by 9% and Zn's by 4%. No value here is corrected for that. In five defects' cells with the usual potentials, a cutoff of 600 eV or four k-points moved an element's in r²SCAN by under 1% on average. No larger cell was tried, and no second code has repeated a film.", "lab_check": "Against seven measured couplings of Zn, Ga and O in crystalline oxides and hydroxides, r²SCAN's median miss was 20%, which misses our bar of 15%, LAK's 20% and HSE06's 18%. r²SCAN's were 20 to 26% too small at three Ga, 43% at the one Zn, and up to 17% too large at three O. With semicore potentials, which we tried afterwards, its median miss was 18%. We found none at In or H, or in a film.", "series": "Quadrupole couplings: added H atoms in amorphous In–Ga–Zn oxide (In:Ga:Zn = 1:1:2)", "cell": {"name": "cell 8, site 133", "atoms_with_no_defect": "In18 Ga18 Zn36 O90", "side_Å": 12.73, "film's_density_g/cm³": 5.67}, "charge": "−1", "hydrogen_is": "a hydroxyl", "atoms_within_4_Å_of_the_defect_or_described_below,_by_their_numbers_in_this_cell,_xyz_in_Å": "H 162: 0.00 0.00 0.00; O 82: -0.13 -0.21 0.95; O 80: -0.33 -0.33 -1.75; Zn 43: -0.91 -2.10 0.89; Zn 47: -1.57 1.03 1.72; Zn 59: 1.37 -0.25 2.26; O 78: 0.83 2.57 0.55; Ga 23: 1.31 -0.19 -2.51; O 133: -2.42 1.49 -0.13; In 13: -1.59 1.35 -2.27; O 102: -2.61 -1.16 1.22; Zn 44: -1.61 -1.91 -2.14; O 97: 2.91 0.67 1.44; Zn 65: -3.37 -0.24 -0.28; O 107: 0.44 1.17 3.20; O 137: 2.93 -0.71 -1.74; Zn 37: 3.46 -1.04 0.19; O 118: 1.96 1.57 -2.68; O 106: -1.74 -3.29 -0.66; O 74: -2.99 -0.55 -2.25; In 17: 2.83 2.58 0.27; O 136: 1.16 -3.23 -1.89; Zn 52: 0.16 3.87 -0.74; O 99: -0.42 3.14 -2.38; In 4: 1.00 -3.52 1.94", "about_this_form": ["A wider search in r²SCAN has since found a lower form at this site and charge.", "In r²SCAN this form's highest filled level lies over the conduction edge or within 0.3 eV of it, so in a larger cell the band may take its electrons.", "Its H is bonded as at charge +1, and metals nearby trap the two further electrons. Except in Ga-rich films with no In, such forms nearly always lie over their site's form at +1 in HSE06, even with the Fermi level at the conduction edge.", "The film doesn't go back once this defect is undone, so its changes include a lasting rearrangement."], "nuclei": [{"nucleus": "²H of atom 162", "is": "a hydroxyl's H", "neighbours_(and_how_many_O_each_metal_has)": "nearest O at 0.980 and 1.81 Å; its O has Zn at 2.00 Å (4 O), Zn at 2.05 Å (3 O), Zn at 2.05 Å (6 O)", "C_Q_MHz": {"r²SCAN": 0.249, "LAK": 0.248, "HSE06": 0.25}, "η": {"r²SCAN": 0.05, "LAK": 0.05, "HSE06": 0.05}}, {"nucleus": "¹⁷O of atom 82", "is": "a hydroxyl's O", "neighbours_(and_how_many_O_each_metal_has)": "Zn at 2.00 Å (4 O), Zn at 2.05 Å (3 O), Zn at 2.05 Å (6 O); H at 0.980 Å", "from_the_defect_Å": 0.98, "in_the_perfect_film": "Zn at 1.82 Å (4 O), Zn at 1.91 Å (4 O), In at 2.14 Å (6 O)", "moved_from_there_Å": 1.71, "in_the_perfect_film_in_r²SCAN": {"C_Q_MHz": 3.82, "η": 0.34}, "C_Q_MHz": {"r²SCAN": -5.07, "LAK": -5.35, "HSE06": -5.23}, "η": {"r²SCAN": 0.48, "LAK": 0.46, "HSE06": 0.47}}, {"nucleus": "¹¹⁵In of atom 4", "is": "a metal with a share of the trapped electrons", "neighbours": "O at 2.15, 2.25, 2.26, 2.26 and 2.47 Å; nearest metal Zn at 2.60 Å", "from_the_defect_Å": 4.14, "in_the_perfect_film": "O at 2.12, 2.14, 2.17, 2.18, 2.19 and 2.39 Å; nearest metal Zn at 3.12 Å", "moved_from_there_Å": 0.29, "s_electrons_gained_in_r²SCAN": 0.12, "in_the_perfect_film_in_r²SCAN": {"C_Q_MHz": 175, "η": 0.49}, "C_Q_MHz": {"r²SCAN": 78, "LAK": 86, "HSE06": 93}, "η": {"r²SCAN": 0.49, "LAK": 0.67, "HSE06": 0.74}}, {"nucleus": "⁶⁷Zn of atom 43", "is": "a metal with a share of the trapped electrons", "neighbours": "O at 1.97, 2.05 and 2.12 Å; nearest metal In at 2.60 Å", "from_the_defect_Å": 2.46, "in_the_perfect_film": "O at 1.82, 1.99, 2.06 and 2.08 Å; nearest metal Zn at 2.66 Å", "moved_from_there_Å": 1.01, "s_electrons_gained_in_r²SCAN": 0.1, "in_the_perfect_film_in_r²SCAN": {"C_Q_MHz": -24.7, "η": 0.56}, "C_Q_MHz": {"r²SCAN": 30.5, "LAK": 31.1, "HSE06": 31.3}, "η": {"r²SCAN": 0.61, "LAK": 0.65, "HSE06": 0.69}}], "other_atoms_within_4_Å": {"columns": "the atom (and its neighbours), its distance from the defect in Å, C_Q in MHz in the perfect film in r²SCAN, the same here in r²SCAN, LAK and HSE06, and η here in r²SCAN", "rows": ["O 80 (InGaZn, was InGaZn2) 1.81 3.80 3.79 3.64 3.93 0.59", "Zn 47 (6 O, was 5 O) 2.54 29.1 -14.0 -14.3 -14.4 0.87", "Zn 59 (4 O) 2.66 -21.9 8.9 9.2 9.3 0.42", "O 78 (In2Zn) 2.76 3.80 4.08 3.85 4.28 0.24", "Ga 23 (4 O) 2.84 -20.7 -21.7 -21.7 -22.6 0.10", "O 133 (In2Zn2) 2.84 1.49 -1.68 -1.53 -1.82 0.93", "In 13 (6 O) 3.08 127 155 152 165 0.64", "O 102 (GaZn3) 3.10 -2.06 -3.46 -3.30 -3.54 0.80", "Zn 44 (4 O) 3.29 28.4 -13.9 -14.1 -14.3 0.96", "O 97 (In2Zn2) 3.31 3.43 3.46 3.36 3.57 0.67", "Zn 65 (4 O) 3.39 -21.7 20.0 20.5 20.5 0.54", "O 107 (InGaZn2) 3.43 2.96 2.74 2.54 2.92 0.31", "O 137 (InGaZn2) 3.48 3.82 3.60 3.50 3.64 0.87", "Zn 37 (4 O) 3.62 18.1 19.6 20.1 20.0 0.22", "O 118 (In2Ga) 3.67 3.91 3.74 3.44 3.96 0.65", "O 106 (GaZn3) 3.78 -3.23 -3.26 -3.18 -3.49 0.66", "O 74 (In2Zn2) 3.78 2.14 -2.08 -1.87 -2.29 0.65", "In 17 (5 O, was 4 O) 3.84 -374 -384 -380 -407 0.51", "O 136 (In2Zn) 3.92 3.78 3.77 3.46 3.99 0.67", "Zn 52 (4 O) 3.94 -17.9 -19.7 -19.9 -20.4 0.56", "O 99 (In2Zn) 3.96 3.85 3.84 3.50 4.09 0.69"]}, "run_times": ["r²SCAN ground state, with core levels and field gradients, in VASP, 2 runs (162 to 163 atoms): 535 to 724 s each on 16 vCPUs (AMD EPYC, Intel Xeon).", "LAK ground state, with core levels and field gradients, in VASP (163 atoms): 906 s on 16 vCPUs (AMD EPYC).", "HSE06 ground state, with core levels and field gradients, in VASP (163 atoms): 2,375 s on 16 vCPUs (Intel Xeon)."]}